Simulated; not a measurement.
{"material": "amorphous Ge₃₂Si₂₆Ti₂₂Ta₂₀ oxide", "nominal_atomic_percent": {"Ge": 10.32, "O": 67.74, "Si": 8.39, "Ta": 6.45, "Ti": 7.1}, "how_its_cells_were_made": "The learned potential PET-MAD-S 1.6 cooled 6 melts of about 98 atoms (starting temperature 3600 to 4100 K) at 79 to 89 K/ps, with its pressure corrected to DFT's, to 45% of their starting temperature, and then to 300 K in a few ps. VASP, in r²SCAN+rVV10 without spin, then relaxed each glass's atoms and volume at 0 K. Springs kept the hot anions from pairing. So fast a quench leaves more disorder than a real glass has, and the composition may really crystallise or unmix.", "cell": "Number 1 of 6. One cell's values scatter about the glass's.", "atoms_in_the_cell": {"Ge": 10, "O": 65, "Si": 8, "Ta": 6, "Ti": 7}, "structure": {"method": "A learned potential's quench, last relaxed in r²SCAN+rVV10 by our DFT code.", "cubic_cell_side_angstrom": 10.827, "positions_angstrom": {"Ge": [[4.44, 6.58, 9.26], [0.63, 9.28, 6.23], [3.62, 7.93, 4.07], [9.05, 6.88, 9.32], [6.15, 4.07, 7.04], [10.19, 4.67, 3.64], [5.74, 10.74, 6.26], [4.02, 3.86, 2.1], [7.53, 9.6, 8.77], [8.95, 2.75, 5.68]], "O": [[5.37, 8.01, 4.36], [8.52, 8.49, 9.7], [3.81, 10.81, 0.65], [6.72, 10.26, 4.87], [0.91, 5.59, 6.53], [4.25, 7.44, 7.78], [4.43, 9.63, 6.34], [3.64, 9.79, 8.83], [1.74, 6.45, 0.98], [10.68, 3.16, 2.98], [2.11, 3.72, 7.98], [9.65, 0.2, 2.83], [8.35, 5.52, 10.16], [5.07, 1.32, 5.49], [8.22, 7.38, 4.7], [8.61, 0.2, 8.76], [0.33, 7.88, 5.2], [7.13, 6.88, 1.61], [10.47, 3.53, 0.38], [1.29, 0.98, 1.8], [7.42, 9.27, 2.84], [9.04, 6.69, 7.58], [2.81, 9.47, 4.06], [0.08, 1.7, 9.44], [4.95, 10.14, 2.81], [6.11, 3.41, 8.66], [9.22, 4.35, 5.08], [2.1, 8.66, 6.95], [1.77, 6.26, 8.86], [1.68, 9.43, 1.71], [6.16, 9.7, 9.86], [6.87, 3.86, 0.88], [7.13, 8.73, 7.25], [8.24, 1.64, 4.6], [6.08, 6.6, 9.8], [7.6, 2.92, 6.82], [10.5, 6.91, 10.26], [6.36, 1.47, 10.38], [4.01, 1.64, 9.02], [2.1, 2.19, 5.74], [4.35, 5.36, 1.23], [6.58, 5.71, 6.68], [2.27, 3.12, 10.79], [1.23, 0.47, 7.68], [6.29, 0.45, 7.82], [0.77, 5.63, 3.97], [3.28, 1.39, 3.46], [3.74, 7.57, 2.38], [4.63, 3.79, 3.73], [2.82, 6.74, 5.04], [10.21, 9.47, 7.45], [9.21, 5.69, 2.65], [9.89, 8.42, 2.11], [1.05, 9.2, 9.6], [10.61, 4.4, 8.69], [4.72, 2.53, 1.22], [4.6, 3.73, 6.33], [0.65, 10.78, 5.28], [2.32, 3.83, 2.45], [8.64, 2.87, 9.43], [10.36, 2.12, 6.47], [7.1, 1.44, 2.05], [3.59, 7.45, 10.56], [10.16, 10.51, 0.09], [4.1, 4.89, 9.31]], "Si": [[6.02, 9.33, 3.67], [3.57, 8.89, 7.5], [0.9, 1.23, 6.29], [1.21, 6.51, 5.24], [3.31, 6.65, 1.17], [6.33, 2.35, 0.96], [1.14, 5.02, 8.02], [10.22, 3.14, 9.66]], "Ta": [[8.5, 7.44, 2.79], [1.04, 2.8, 1.47], [10.71, 10.61, 9.01], [4.69, 0.11, 9.88], [3.05, 10.61, 2.47], [3.81, 2.54, 4.97]], "Ti": [[7.7, 7.14, 6.45], [7.3, 1.98, 8.75], [3.26, 3.28, 9.3], [10.78, 10.07, 1.66], [6.87, 5.62, 0.3], [1.33, 7.44, 10.22], [8.01, 0.45, 3.28]]}}, "density": {"method": "The volume that VASP's r²SCAN+rVV10 gave after the learned potential's quench.", "known_error": "It was 4% from the measured density (root mean square) in 45 oxide glasses and dense films.", "g_per_cm3": 4.46}, "thermal_conductivity": {"method": "Calculated by the harmonic theory of Allen and Feldman, in r²SCAN+rVV10 without spin, by our plane-wave PAW DFT code. That relaxed the cell's atoms again at its volume, to 0.003 eV/Å, and found its force constants by perturbation theory, at 500 eV and Γ. They were interpolated to 4×4×4 wavevectors, with the long-ranged forces of the Born charges. A mode's diffusivity sums its couplings to the others by the heat flux, and we gave that sum's delta function a Gaussian's standard deviation of 1.3 meV, which is four spacings of the lower half of the modes. The modes have Bose–Einstein statistics, and the structure is frozen at every temperature. Anharmonicity, the long free paths of sound waves, any electrons' heat and a film's interfaces are left out.", "known_error": "It usually reads low, and it failed its check on films. For about 55 bulk oxide glasses at room temperature, it gave a median 0.8 of the measured value, and 0.65 to 1.1 for eight in ten. About a quarter of those were measured as diffusivities, which we multiplied by our own heat capacities. For 19 oxide and nitride films the median was 0.8 too, but that range was 0.5 to 1.6, and it predicted the changes between one laboratory's films no better than assuming none. In–Zn and In–Ga–Zn oxides read 0.45 to 0.75, and no oxide of Hf or Zr could be checked. Other temperatures are nearly unchecked, and the cold values can be much lower still, as Si₃N₄'s was at 100 K.", "at_300_k_w_per_m_k": 0.767, "along_x_y_and_z_at_300_k_w_per_m_k": [0.749, 0.773, 0.778], "by_temperature_w_per_m_k": {"100 K": 0.423, "150 K": 0.559, "200 K": 0.65, "250 K": 0.716, "300 K": 0.767, "400 K": 0.837, "500 K": 0.881, "600 K": 0.909}}, "dielectric_response": {"method": "Perturbation theory in r²SCAN+rVV10 by our DFT code, on a shifted 2×2×2 mesh, with the ions' part from the harmonic modes at Γ. One soft mode can dominate that part in a cell.", "known_error": "These weren't themselves checked against measurements. In 356 oxide cells both constants were a median 2% above those of a method in VASP, whose static constant erred by about 25% against measured oxides. That one was 1.6 to 1.8 times too high for five of nine films with much La or Zr, and only 0.4 to 0.6 of the four highest measured constants, those of Nb₂O₅, SrTa₂O₆, LaLuO₃ and a bismuth borate.", "electronic_dielectric_constant": 3.48, "static_dielectric_constant": 10.4, "mean_born_charges_e": {"Ge": 3.73, "O": -2.06, "Si": 3.66, "Ta": 5.86, "Ti": 4.55}}, "run_times": ["r²SCAN+rVV10 relaxation, perturbation theory with a field and Allen–Feldman sums in our DFT code (96 atoms): 500 s on 16 vCPUs (AMD EPYC)."]}